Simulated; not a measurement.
{"formula": "Y2PtAu3Al4", "space_group": "P-4m2", "property": "orbital make-up of the electronic states", "method": {"name": "r²SCAN, with Löwdin's projections of the states", "program": "our DFT code", "known_error": "In our tests on 61 crystals, our DFT code and VASP agreed within 0.05 eV on a centre and 1 point on a share nine times in ten, but another choice of orbitals often changes a share by 10 to 60% of itself, and typically moves a centre by 0.1 eV, or by 0.3 for an early metal's d and 0.7 for a metal's p."}, "notes": ["Our DFT code projects the states on free atoms' orbitals, made orthogonal by Löwdin's method, and our own script averages over energy, so counts and shares are approximate.", "A shell's centre is the mean energy of the middle 80% of its filled states, over all its element's atoms, and its marks are the means around their 10% and 90% points. Its count includes its share of the bonds, so a formally empty shell has one too.", "Energies are from the Fermi level, and states are counted down to −12 eV, or −17 for Y 4d and Al 3p. A shell may have gaps between its marks, so its centre is a mean and needn't be a level. Weight in a distant band can pull a mark far out, and the centre too.", "Densities of states are of both spins, and are converged to about 5%, except beside narrow peaks and in dips. Those at the Fermi level are averaged over about 0.1 eV, so beside a steep edge they take in its tail.", "The rest of the states lies in shells that aren't named, such as most elements' outer s, or in no orbital, as between the atoms. Most metals' empty p shells aren't projected on, so their neighbours' counts and shares take in part of that weight.", "The d shell of Y is wide enough to take in part of the neighbours' states, so its weight in the filled states and at the Fermi level can be too high.", "These states are calculated without spin–orbit coupling, which would split Au 5d and Pt 5d."], "values": {"filled_shells": {"Y 4d": {"electrons_per_atom": 2.0, "centre_eV": -2.36, "lower_mark_eV": -6.7, "upper_mark_eV": -0.3}, "Pt 5d": {"electrons_per_atom": 9.1, "centre_eV": -3.67, "lower_mark_eV": -5.6, "upper_mark_eV": -2.0}, "Au 5d": {"electrons_per_atom": 9.5, "centre_eV": -5.78, "lower_mark_eV": -6.7, "upper_mark_eV": -4.3}, "Al 3p": {"electrons_per_atom": 2.4, "centre_eV": -3.44, "lower_mark_eV": -7.3, "upper_mark_eV": -0.6}}, "states_at_the_fermi_level_per_eV_per_atom": 0.42, "mean_states_per_eV_per_atom_in_ranges_from_the_fermi_level": {"−1.5 to 0 eV": 0.49, "−0.3 to 0 eV": 0.42, "0 to 0.3 eV": 0.43, "0 to 1.5 eV": 0.36}, "shares_at_the_fermi_level_percent": {"Y 4d": 38, "Al 3p": 34, "Pt 5d": 8, "Au 5d": 6, "the rest": 14}, "states_at_the_fermi_level_per_eV_per_atom_of_its_element": {"Y 4d": 0.8, "Pt 5d": 0.32, "Au 5d": 0.09, "Al 3p": 0.36}}, "structure": {"cell": {"a": 4.283, "c": 10.442}, "sites": [["Y", "2g", 0, 0.5, 0.2465], ["Pt", "1a", 0, 0, 0], ["Au", "1b", 0.5, 0.5, 0], ["Au", "2g", 0, 0.5, 0.6366], ["Al", "1c", 0.5, 0.5, 0.5], ["Al", "1d", 0, 0, 0.5], ["Al", "2g", 0, 0.5, 0.8731]], "relaxed_in": "r²SCAN", "starting_structure": "a calculated one from the Alexandria database"}, "ground_state": {"method": "r²SCAN", "program": "our DFT code", "energy_above_hull_meV_per_atom": 31, "magnetic_order": "none"}, "notes_on_the_results": {"notes": ["Within 1.5 eV of the Fermi level the density of states, per eV and atom and averaged over about 0.1 eV, is highest (0.67) at −0.80 eV. It stays above half of that from −1.58 to +0.62 eV, which reaches beyond those 1.5 eV. Within 1.5 eV of the Fermi level it is lowest (0.29) at +0.75 eV."]}, "run_times": {"this_property": ["Our DFT code, r²SCAN single point with density of states (10 atoms, 256 k-points, 1,575-point k-mesh for the density of states): 22 s on 16 vCPUs (AMD EPYC)."]}}